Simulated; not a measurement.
{"formula": "C6H14Cl6N2Pt", "space_group": "R-3m", "property": "lattice thermal conductivity", "of": {"temperature_K": 300}, "method": {"name": "harmonic phonons by finite displacements in r²SCAN+rVV10", "program": "Our DFT code for the forces and phonopy 4.13 for the interpolation, with our own scripts for the force constants and sums", "known_error": "In our tests of r²SCAN, 11 of 136 crystals with a measured structure had an imaginary mode, and in 7 crystals whose lowest mode was at 20i to 73i cm⁻¹, VASP's lay within 9 cm⁻¹ of it."}, "notes": ["The low modes, which move whole molecules or free atoms against one another, weren't tested against measurement.", "The values leave out spin–orbit coupling.", "The remaining notes are on the crystal's structure and ground state.", "In a crystal of molecules, the gap in r²SCAN+rVV10 was typically 35 to 45% narrower than by G₀W₀ in our tests.", "With spin–orbit coupling a gap in r²SCAN+rVV10 is usually too narrow, so it needn't be nearer the real one than the gap without."], "caution": "Some of these results are doubtful; see the notes after them.", "structure": {"cell": {"a": 10.186, "c": 21.113}, "sites": [["N", "6c", 0, 0, 0.1894], ["N", "6c", 0, 0, 0.3068], ["H", "6c", 0, 0, 0.1405], ["H", "6c", 0, 0, 0.3556], ["H", "36i", 0.0216, 0.2163, 0.6961], ["H", "36i", 0.0193, 0.2141, 0.8074], ["Pt", "3a", 0, 0, 0], ["Pt", "3b", 0, 0, 0.5], ["C", "18h", 0.0804, 0.9196, 0.7882], ["C", "18h", 0.0805, 0.9195, 0.7157], ["Cl", "18h", 0.1074, 0.8926, 0.0645], ["Cl", "18h", 0.1068, 0.8932, 0.4352]], "relaxed_in": "r²SCAN+rVV10", "starting_structure": "a measured one from the Crystallography Open Database"}, "values": {"conductivity_W_per_m_K": null}, "ground_state": {"method": "r²SCAN+rVV10", "program": "our DFT code", "energy_above_hull_meV_per_atom": 128, "magnetic_order": "none"}, "notes_on_the_results": {"notes": ["No conductivity was calculated, since the Boltzmann equation needs every phonon to be real.", "There are imaginary modes at 4 of the 4 wavevectors that were calculated. The lowest calculated mode is 19i cm⁻¹ at Γ. It has 96% of its kinetic energy on Cl, and moves the atoms mostly perpendicular to c. Cl moves furthest. So the crystal would probably distort at 0 K, unless zero-point motion prevents it. Heat can make such a structure stable, which harmonic phonons can't show."]}, "run_times": {"this_property": ["Our DFT code, r²SCAN+rVV10 single point, 158 runs: from 25 s (58 atoms, 4×4×4 k-mesh) to 3.7 min (116 atoms, 32 k-points) on 16 vCPUs (Intel Xeon), summing to 2.9 h.", "Our DFT code, r²SCAN DFPT permittivity and Born charges with their ground state (58 atoms, 3×3×3 k-mesh, further k-points of its own for the field's response): 23 s on 16 vCPUs (Intel Xeon).", "phonopy, phonon spectrum and thermal properties from given force constants (58 atoms): 32 s on 4 vCPUs (Intel Xeon).", "phonopy, phonon density of states from given force constants (58 atoms): 4 s on 4 vCPUs (Intel Xeon).", "Together these used 46 vCPU-hours."]}}